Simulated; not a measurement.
{"formula": "Ba2IrO4", "space_group": "I4/mmm", "property": "orbital make-up of the electronic states", "method": {"name": "r²SCAN, with Löwdin's projections of the states", "program": "our DFT code", "known_error": "In our tests on 61 crystals, our DFT code and VASP agreed within 0.05 eV on a centre and 1 point on a share nine times in ten, but another choice of orbitals often changes a share by 10 to 60% of itself, and typically moves a centre by 0.1 eV, or by 0.3 for an early metal's d and 0.7 for a metal's p."}, "notes": ["Our DFT code projects the states on free atoms' orbitals, made orthogonal by Löwdin's method, and our own script averages over energy, so counts and shares are approximate.", "A shell's centre is the mean energy of the middle 80% of its filled states, over all its element's atoms, and its marks are the means around their 10% and 90% points. Its count includes its share of the bonds, so a formally empty shell has one too.", "What a shell has below the lowest energy that is counted, as in the 2s bands of N, O and F, is left out, so its count can be short.", "Energies are from the Fermi level, and states are counted down to −12 eV, or −17 for Ba 5p. A shell may have gaps between its marks, so its centre is a mean and needn't be a level. Weight in a distant band can pull a mark far out, and the centre too.", "Densities of states are of both spins, and are converged to about 5%, except beside narrow peaks and in dips. Those at the Fermi level are averaged over about 0.1 eV, so beside a steep edge they take in its tail.", "The rest of the states lies in shells that aren't named, such as most elements' outer s, or in no orbital, as between the atoms. Most metals' empty p shells aren't projected on, so their neighbours' counts and shares take in part of that weight.", "The empty d shell of Ba is projected on for the shares, and not for the counts.", "The d shell of Ba is wide enough to take in part of the neighbours' states, so its weight at the Fermi level can be too high.", "These states are calculated without spin–orbit coupling, which would split Ba 5p and Ir 5d.", "The remaining notes are on the crystal's structure and ground state.", "Without a U, r²SCAN can turn an insulating oxide or halide with moments into a metal.", "The magnetic orders were compared without spin–orbit coupling, which is strong on Ir, and can change which is lowest.", "r²SCAN can give a metal moments that are too large, or that the real one lacks, and can choose the wrong order."], "caution": "The crystal's structure or ground state is in some doubt; see the notes after the results.", "values": {"filled_shells": {"Ba 5p": {"electrons_per_atom": 5.9, "centre_eV": -12.09, "lower_mark_eV": -12.5, "upper_mark_eV": -10.7}, "Ir 5d": {"electrons_per_atom": 6.7, "centre_eV": -3.77, "lower_mark_eV": -7.0, "upper_mark_eV": -0.4}, "O 2p": {"electrons_per_atom": 5.1, "centre_eV": -3.59, "lower_mark_eV": -6.5, "upper_mark_eV": -1.4}}, "states_at_the_fermi_level_per_eV_per_atom": 0.38, "mean_states_per_eV_per_atom_in_ranges_from_the_fermi_level": {"−1.5 to 0 eV": 0.44, "−0.3 to 0 eV": 0.46, "0 to 0.3 eV": 0.31, "0 to 1.5 eV": 0.17}, "shares_at_the_fermi_level_percent": {"Ir 5d": 55, "O 2p": 38, "Ba 5d": 4, "the rest": 3}, "states_at_the_fermi_level_per_eV_per_atom_of_its_element": {"Ba 5d": 0.053, "Ir 5d": 1.45, "O 2p": 0.25}}, "structure": {"cell": {"a": 4.013, "c": 13.364}, "sites": [["Ba", "4e", 0, 0, 0.3547], ["Ir", "2a", 0, 0, 0], ["O", "4c", 0, 0.5, 0], ["O", "4e", 0, 0, 0.1544]], "relaxed_in": "r²SCAN", "starting_structure": "a calculated one from the Materials Project"}, "ground_state": {"method": "r²SCAN", "program": "our DFT code", "energy_above_hull_meV_per_atom": 14, "magnetic_order": "ferromagnetic", "kind_of_order_is_decided_in_this_method": false}, "notes_on_the_results": {"notes": ["Within 1.5 eV of the Fermi level the density of states, per eV and atom and averaged over about 0.1 eV, is highest (0.69) at −0.65 eV. It stays above half of that from −1.18 to +0.03 eV. Within 1.5 eV of the Fermi level it is lowest (0.063) at the lower end of that range.", "The remaining notes are on the crystal's structure and ground state.", "The magnetic order is undecided, since the lowest states are too close to rank with confidence.", "Spin–orbit coupling takes the ground state's largest spin moment from 0.41 to 0.21 μB."]}, "run_times": {"this_property": ["Our DFT code, r²SCAN single point with density of states, 2 runs (7 atoms, 9×9×9 k-mesh, 17×17×17 k-mesh for the density of states, spin-polarised): 23 to 24 s each on 16 vCPUs (AMD EPYC).", "Of these, the runs added for the analysis of the shells used 6.1 vCPU-minutes.", "Of these, the runs added for the analysis of the Fermi level used 6.4 vCPU-minutes."]}}